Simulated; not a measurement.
{"material": "amorphous Ti₈₀Zr₂₀ oxide", "nominal_atomic_percent": {"O": 66.67, "Ti": 26.67, "Zr": 6.67}, "how_its_cells_were_made": "The learned potential PET-MAD-S 1.6 cooled 6 melts of about 102 atoms (starting temperature 2900 to 3400 K) at 63 to 74 K/ps, with its pressure corrected to DFT's, to 45% of their starting temperature, and then to 300 K in a few ps. VASP, in r²SCAN+rVV10 without spin, then relaxed each glass's atoms and volume at 0 K. Springs kept the hot anions from pairing. So fast a quench leaves more disorder than a real glass has, and the composition may really crystallise or unmix.", "cells": 5, "density": {"method": "The volume that VASP's r²SCAN+rVV10 gave after the learned potential's quench.", "known_error": "It was 4% from the measured density (root mean square) in 45 oxide glasses and dense films.", "g_per_cm3": 4.29}, "thermal_conductivity": {"method": "Calculated by the harmonic theory of Allen and Feldman, in r²SCAN+rVV10 without spin, by our plane-wave PAW DFT code. That relaxed each cell's atoms again at its volume, to 0.003 eV/Å, and found its force constants by perturbation theory, at 500 eV and Γ. They were interpolated to 4×4×4 wavevectors, with the long-ranged forces of the Born charges. A mode's diffusivity sums its couplings to the others by the heat flux, and we gave that sum's delta function a Gaussian's standard deviation of 1.2 meV, which is four spacings of the lower half of the modes. The modes have Bose–Einstein statistics, and the structure is frozen at every temperature. Anharmonicity, the long free paths of sound waves, any electrons' heat and a film's interfaces are left out.", "known_error": "It usually reads low, and it failed its check on films. For about 55 bulk oxide glasses at room temperature, it gave a median 0.8 of the measured value, and 0.65 to 1.1 for eight in ten. About a quarter of those were measured as diffusivities, which we multiplied by our own heat capacities. For 19 oxide and nitride films the median was 0.8 too, but that range was 0.5 to 1.6, and it predicted the changes between one laboratory's films no better than assuming none. In–Zn and In–Ga–Zn oxides read 0.45 to 0.75, and no oxide of Hf or Zr could be checked. Other temperatures are nearly unchecked, and the cold values can be much lower still, as Si₃N₄'s was at 100 K.", "numerical_tests": "In tests on three to fourteen oxide cells each, other k-points, a higher cutoff or HSE06 moved the value at 300 K by under 2%. Twice the atoms moved Al₂O₃'s by 2%, and SiO₂'s by −1 ± 8%. VASP's force constants, with our own sum, agreed within 3% in two cells.", "cautions": ["Some of these results are doubtful; see the notes after them."], "at_300_k_w_per_m_k": 1.16, "its_standard_error_over_the_cells": 0.02, "by_cell_at_300_k_w_per_m_k": {"1": 1.21, "2": 1.12, "3": 1.18, "4": 1.14, "5": 1.15}, "thermal_diffusivity_at_300_k_mm2_per_s": 0.438, "by_temperature_w_per_m_k": {"100 K": 0.511, "150 K": 0.756, "200 K": 0.938, "250 K": 1.07, "300 K": 1.16, "400 K": 1.28, "500 K": 1.34, "600 K": 1.38}, "notes_on_the_results": {"cautions": ["In cells 1 and 3, some interpolated modes away from Γ are imaginary, and are left out.", "In cell 3, halving or doubling the Gaussian changes the value at 100 K by 16%."]}}, "minimum_thermal_conductivity": {"method": "Cahill and Pohl's formula, for comparison, with the speeds of sound from Voigt's averages of VASP's r²SCAN+rVV10 elastic constants. For those a learned potential proposed how the ions follow a strain.", "known_error": "For about 75 oxides and nitrides, the value at 300 K was a median 1.0 times the measured one, and 0.7 to 1.6 for eight in ten. Such cells' Young's moduli average about a fifth under the measured ones, so the speeds are probably a tenth low.", "longitudinal_and_transverse_speeds_km_per_s": [6.39, 3.36], "at_300_k_w_per_m_k": 1.2, "at_high_temperature_w_per_m_k": 1.4}, "thermodynamics": {"method": "Our harmonic sums over the same r²SCAN+rVV10 modes of our DFT code, at constant volume.", "known_error": "They weren't checked against measurements. They leave out anharmonicity, expansion, the glass transition and the configurational entropy.", "heat_capacity_j_per_g_k": {"100 K": 0.218, "150 K": 0.358, "200 K": 0.471, "250 K": 0.555, "300 K": 0.617, "400 K": 0.698, "500 K": 0.743, "600 K": 0.771}, "vibrational_entropy_at_300_k_j_per_k_and_mole_of_atoms": 17.2, "zero_point_energy_mev_per_atom": 73.8}, "vibrations": {"method": "Our sums over the same harmonic r²SCAN+rVV10 modes and Allen–Feldman diffusivities of our DFT code, with the cells pooled. A participation ratio is 1 where all atoms share a mode's energy equally.", "known_error": "They weren't checked against measurements. In four cells of various glasses, VASP's wavenumbers agreed within about 5 cm⁻¹ (root mean square). So small a cell describes the lowest band poorly, and overstates a localised mode's participation ratio.", "columns": ["per cent of the modes", "their mean diffusivity in mm²/s", "per cent of the conductivity at 300 K", "their mean participation ratio at Γ", "per cent of the infrared intensity at Γ, by the Born charges of every cell"], "by_wavenumber_per_cm": {"0 to 50": [0.8, 1.775, 4.3, 0.25, 0.1], "50 to 100": [3.9, 0.739, 8.8, 0.31, 0.7], "100 to 150": [7.1, 0.565, 12.2, 0.36, 1.6], "150 to 200": [8.4, 0.488, 12.1, 0.41, 3.6], "200 to 250": [9.1, 0.452, 11.6, 0.46, 6.1], "250 to 300": [8.7, 0.427, 10.0, 0.47, 9.3], "300 to 350": [8.4, 0.405, 8.7, 0.49, 10.7], "350 to 400": [8.0, 0.38, 7.3, 0.47, 11.0], "400 to 450": [7.9, 0.359, 6.3, 0.45, 12.3], "450 to 500": [7.7, 0.34, 5.4, 0.44, 10.6], "500 to 550": [6.8, 0.317, 4.1, 0.4, 9.4], "550 to 600": [5.5, 0.3, 2.8, 0.35, 8.1], "600 to 650": [4.5, 0.29, 2.0, 0.33, 5.7], "650 to 700": [3.0, 0.26, 1.1, 0.29, 3.1], "700 to 750": [2.6, 0.32, 1.0, 0.33, 1.5], "750 to 800": [2.9, 0.331, 1.1, 0.28, 2.2], "800 to 850": [2.5, 0.281, 0.7, 0.19, 2.0], "850 to 900": [1.4, 0.302, 0.4, 0.12, 1.2], "900 to 950": [0.7, 0.226, 0.1, 0.07, 0.8], "950 to 1000": [0.2, 0.257, 0.0, 0.07, 0.1]}}, "dielectric_response": {"method": "Perturbation theory in r²SCAN+rVV10 by our DFT code, on a shifted 2×2×2 mesh, with the ions' part from the harmonic modes at Γ. One soft mode can dominate that part in a cell, so these are medians over every cell.", "known_error": "These weren't themselves checked against measurements. In 356 oxide cells both constants were a median 2% above those of a method in VASP, whose static constant erred by about 25% against measured oxides. That one was 1.6 to 1.8 times too high for five of nine films with much La or Zr, and only 0.4 to 0.6 of the four highest measured constants, those of Nb₂O₅, SrTa₂O₆, LaLuO₃ and a bismuth borate.", "electronic_dielectric_constant": 5.42, "static_dielectric_constant": 30.7, "mean_born_charges_e": {"O": -2.63, "Ti": 5.18, "Zr": 5.61}}, "notes_on_the_results": {"remarks": ["One melt gave no relaxation. The relaxation stalled."]}, "run_times": ["r²SCAN+rVV10 relaxation, perturbation theory with a field and Allen–Feldman sums in our DFT code, 5 runs (99 to 102 atoms): 499 to 558 s each on 16 vCPUs (AMD EPYC)."]}